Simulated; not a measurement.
{"molecule": "Zr(CH2SiMe3)Cl3", "what": "How trichloro(trimethylsilylmethyl)zirconium ionises, takes up an electron and breaks into ions, in the gas", "formula": "C4H11Cl3SiZr", "ligands": {"CH2SiMe3": "trimethylsilylmethyl"}, "about": "Each species is calculated as one molecule in vacuum, in its lowest form found. Molecules are chosen to fill series, and some have never been made.", "series": ["The ions of M(CH2SiMe3)Cl3, in the gas", "The ions of ZrCl3X, in the gas", "Ions by the loss of CH2SiMe3 from M(CH2SiMe3)Cl3, in the gas", "Ions by the loss of X from ZrCl3X, in the gas", "Ions by the loss of Cl from M(CH2SiMe3)Cl3, in the gas", "Ions by the loss of Cl from ZrCl3X, in the gas"], "method": {"program": "PySCF 2.15.1, with density fitting. Our own code converges most of its orbitals, by direct minimisation, moves the atoms, and does some of its sums in a faster order.", "structures": "Relaxed in ωB97X-D3(BJ) and def2-TZVP (def2-SVP on C and H past 12 atoms), with core potentials beyond Kr, and with diffuse s and p functions for an anion. Differences of its forces gave the harmonic vibrations. Hirshfeld's charges and spins rest on spherical, spin-restricted Hartree–Fock atoms in their ground configurations, with fractional fillings.", "search": "A neutral's shapes, conformers and spins were searched with the learned potential OrbMol-v2, and then with DFT. Each ion was relaxed in its likely spins, first in def2-SVP, from the neutral's structure, from forms that the potential proposed and, with up to 8 atoms, from stretched and bent ones. It's the lowest form that any start reached, even if its bonds changed. Other isomers weren't searched for, and may lie lower.", "energies": "Differences of single points on those structures, with all electrons and scalar relativity (X2C), in x2c-TZVPPall with diffuse s, p and d functions (on H, x2c-TZVPall with a diffuse s). Each electronic state is the lowest found in ωB97X-D3(BJ), and the other methods start from it. Open shells are unrestricted, and so is a singlet where that was found to lower it. The main method is ωB97M-V, whose VV10 term is added after convergence, and B2GP-PLYP is a double hybrid. Each species has the spin that is lowest in ωB97M-V, unless all three other functionals put another lower. PBE0, and r²SCAN more so, tend to spread a hole or an extra electron too widely, which makes such ions too stable. An anion counts only if it holds its electron, in ωB97M-V and at its own structure, since the energy of one that doesn't depends on the basis.", "shared_terms": "Every method's value includes the same spin–orbit shift, from two-component X2C with Boettger's screening, in a split-valence basis, with 30% exact and 70% non-collinear Slater exchange, whose spin part is scaled where a transition metal's spin would otherwise change. In tests that scaling itself lowered a state by up to 0.14 eV (2% of an ionisation energy), and which states had it isn't recorded. The shift can also miss much of a degenerate level's lowering, which matters most in small radicals of heavy metals. Adiabatic values and thresholds are for 0 K, with the same unscaled zero-point energies. Vertical ones have none. An affinity is positive where the anion lies below the neutral.", "neutrals_whose_search_was_refined_in_PBE0-D3(BJ)_in_dft": ["Zr(CH2SiMe3)Cl3", "ZrCl3", "CH2SiMe3"]}, "checks_against_measurements": ["On 24 measured vertical ionisation energies of transition metals' compounds (d⁰ and d¹⁰ halides and oxides, metallocenes and two carbonyls), ωB97M-V is off by a mean of 0.22 eV (2.3%), which passes the limit of 5% that was set beforehand, as do its trends. It had no case like this one, so this counts as unchecked.", "On 23 measured adiabatic ionisation energies of transition metals' compounds (small oxides, carbonyls, Cp compounds and three monofluorides), ωB97M-V is off by a mean of 0.22 eV (2.9%), which passes the limit of 5% that was set beforehand, as do its trends. It had no case like this one, so this counts as unchecked.", "On 36 measured adiabatic electron affinities of transition metals' compounds (mostly oxides and carbonyls, with only two halides), ωB97M-V is off by a mean of 0.20 eV (9.8%), which passes the limit of 12% that was set beforehand, as do its trends. It had no case like this one, so this counts as unchecked.", "On 14 measured vertical detachment energies (two thirds of them of metal halides' closed-shell anions), ωB97M-V is off by a mean of 0.13 eV (2.7%), but that is too few to judge. It gave no value for 1 more. Its mean signed error is -2.0%, and its largest is 0.22 eV. Its differences between related molecules are 17% off, and 5 of the 5 that are clearly not zero have the right sign. The other methods' mean errors are PBE0-D3(BJ) 11.1% on 14, r²SCAN-D4 15.0% on 14, B2GP-PLYP-D3(BJ) 5.4% on 14, CCSD(T) 1.2% on 14.", "On 16 measured thresholds of dissociative ionisation (of halomethanes, three hydrides and three carbonyls), ωB97M-V is off by a mean of 0.25 eV (2.1%), which passes the limit of 3% that was set beforehand, as do its trends. It had no case like this one, so this counts as unchecked.", "Vertical affinities and the other thresholds have no check of their own."], "check_of_the_search": "120 of these molecules, of up to 25 atoms, were drawn at random and calculated again from other starts, with twice the search. Of 63 main-group ones, 59 kept their ionisation energies and adiabatic affinity within 0.05 eV (about 0.5% of an ionisation energy), and in 1 a value changed by over 0.2 eV or only one search found the ion. Of 57 with a transition metal, 54 kept their ionisation energies and adiabatic affinity within 0.05 eV (about 0.5% of an ionisation energy), and in none a value changed by over 0.2 eV or only one search found the ion.", "check_in_a_second_code": "Psi4 1.11 repeated ωB97M-V's single points for 56 small molecules drawn at random, from its own first guess and with no search for the electronic state. Of 99 adiabatic ionisation energies and affinities, 88 agree within 0.02 eV (about 0.2% of an ionisation energy, or 1% of an affinity), and 9 differ by over 0.1 eV. In 8 of those Psi4's total energies are the higher, as they would be if it stopped in a higher state. The median difference is 0.3 meV. ", "doubts": ["Some of these results are doubtful; see the notes after them."], "ionisation": {"vertical_ionisation_energy": {"eV": {"ωB97M-V": 9.71, "PBE0-D3(BJ)": 9.45, "r²SCAN-D4": 9.25, "B2GP-PLYP-D3(BJ)": 9.64}, "agreement": "They agree on its sign, and span 0.46 eV (5% of ωB97M-V's).", "of_which_eV": {"spin–orbit": 0.0}}, "adiabatic_ionisation_energy": {"the_ion_is": "rearranged", "eV": {"ωB97M-V": 8.91, "PBE0-D3(BJ)": 8.75, "r²SCAN-D4": 8.65, "B2GP-PLYP-D3(BJ)": 8.83}, "agreement": "They agree on its sign, and span 0.26 eV (3% of ωB97M-V's).", "of_which_eV": {"zero-point": -0.01, "spin–orbit": 0.0}}, "the_ion's_relaxation_from_the_neutral's_structure_in_ωB97M-V_eV": -0.79, "the_orbital_that_is_emptied_in_ωB97M-V": {"percent_on": {"C 2p": 70, "Zr 4d": 13, "Si 3p": 5}, "rms_radius_Å": 1.9, "without_that_electron_it_is_a": "doublet"}, "notes": ["Zr(CH2SiMe3)Cl3⁺ has 1 new Zr–Si contact at a bonding distance (2.79 Å) and 2 new Zr–C contacts at a bonding distance (2.77, 2.79 Å).", "A spectrum is unlikely to show the adiabatic value, since that form is so unlike the neutral, and a barrier may lie between them."]}, "attachment": {"vertical_electron_affinity": {"eV": {"ωB97M-V": 0.72, "PBE0-D3(BJ)": 0.68, "r²SCAN-D4": 0.56, "B2GP-PLYP-D3(BJ)": 0.56}, "agreement": "They agree on its sign, and span 0.16 eV (22% of ωB97M-V's).", "of_which_eV": {"spin–orbit": 0.0}}, "adiabatic_electron_affinity": {"eV": {"ωB97M-V": 1.33, "PBE0-D3(BJ)": 1.23, "r²SCAN-D4": 1.19, "B2GP-PLYP-D3(BJ)": 1.17}, "agreement": "They agree on its sign, and span 0.16 eV (12% of ωB97M-V's).", "of_which_eV": {"zero-point": 0.04, "spin–orbit": 0.0}}, "anion's_vertical_detachment_energy": {"eV": {"ωB97M-V": 1.92, "PBE0-D3(BJ)": 1.84, "r²SCAN-D4": 1.75, "B2GP-PLYP-D3(BJ)": 1.76}, "agreement": "They agree on its sign, and span 0.17 eV (9% of ωB97M-V's).", "of_which_eV": {"spin–orbit": 0.0}}, "the_ion's_relaxation_from_the_neutral's_structure_in_ωB97M-V_eV": -0.57, "the_extra_electron's_orbital_in_the_relaxed_anion_in_ωB97M-V": {"percent_on": {"Zr 4d": 74, "Cl 3p": 10, "Zr 5s": 7, "beyond the free atoms' filled and partly filled shells": 7}, "rms_radius_Å": 1.7, "without_that_electron_it_is_a": "singlet"}}, "breaking": {"a_threshold_is": "The least energy that an electron has to bring, for two parts at rest in their lowest forms. An ion can appear later than that, since no barrier or rate of breaking is calculated, and attachment happens only at the molecule's resonances, which aren't calculated either. A negative threshold means that the step gives out energy. To break a bond into neutrals or an ion pair, an electron usually has to excite the molecule first, which can take several eV more than the energy given. Only the breaks that are listed were calculated, and another, such as one within a ligand or the loss of H2 or HX, may need less.", "breaks": [{"parts": [{"species": "ZrCl3", "name": "zirconium trichloride", "spins": {"ZrCl3": "doublet", "ZrCl3⁺": "singlet", "ZrCl3⁻": "singlet"}, "in_ωB97M-V_eV": {"adiabatic ionisation energy": 7.89, "adiabatic electron affinity": 1.42}}, {"species": "CH2SiMe3", "name": "trimethylsilylmethyl radical", "spins": {"CH2SiMe3": "doublet", "CH2SiMe3⁺": "singlet", "CH2SiMe3⁻": "singlet"}, "in_ωB97M-V_eV": {"adiabatic ionisation energy, to CH2SiMe3⁺ (rearranged)": 6.34, "adiabatic electron affinity": 0.87}, "notes": ["CH2SiMe3⁺ has 1 new C–C contact at a bonding distance (1.57 Å).", "In the search's def2-SVP, the lowest form with the neutral's bonds is a triplet 3.3 eV higher, which may not be a minimum."]}], "thresholds": [{"bond dissociation energy at 0 K": "Zr(CH2SiMe3)Cl3 → ZrCl3 + CH2SiMe3", "eV": {"ωB97M-V": 3.17, "PBE0-D3(BJ)": 3.14, "r²SCAN-D4": 3.01, "B2GP-PLYP-D3(BJ)": 3.26}, "agreement": "They agree on its sign, and span 0.25 eV (8% of ωB97M-V's).", "of_which_eV": {"zero-point": -0.1, "spin–orbit": 0.0}}, {"dissociative ionisation": "e⁻ + Zr(CH2SiMe3)Cl3 → ZrCl3⁺ + CH2SiMe3 + 2 e⁻", "eV": {"ωB97M-V": 11.05, "PBE0-D3(BJ)": 10.95, "r²SCAN-D4": 10.78, "B2GP-PLYP-D3(BJ)": 11.09}, "agreement": "They agree on its sign, and span 0.31 eV (3% of ωB97M-V's).", "of_which_eV": {"zero-point": -0.08, "spin–orbit": 0.0}, "dissociation_energy_of_Zr(CH2SiMe3)Cl3⁺_into_these_in_ωB97M-V_eV": 2.14}, {"dissociative ionisation": "e⁻ + Zr(CH2SiMe3)Cl3 → ZrCl3 + CH2SiMe3⁺ (rearranged) + 2 e⁻", "eV": {"ωB97M-V": 9.51, "PBE0-D3(BJ)": 9.52, "r²SCAN-D4": 9.57, "B2GP-PLYP-D3(BJ)": 9.72}, "agreement": "They agree on its sign, and span 0.21 eV (2% of ωB97M-V's).", "of_which_eV": {"zero-point": 0.04, "spin–orbit": 0.0}, "dissociation_energy_of_Zr(CH2SiMe3)Cl3⁺_into_these_in_ωB97M-V_eV": 0.6}, {"dissociative attachment": "e⁻ + Zr(CH2SiMe3)Cl3 → ZrCl3⁻ + CH2SiMe3", "eV": {"ωB97M-V": 1.75, "PBE0-D3(BJ)": 1.85, "r²SCAN-D4": 1.73, "B2GP-PLYP-D3(BJ)": 1.96}, "agreement": "They agree on its sign, and span 0.23 eV (13% of ωB97M-V's).", "of_which_eV": {"zero-point": -0.12, "spin–orbit": 0.0}, "dissociation_energy_of_Zr(CH2SiMe3)Cl3⁻_into_these_in_ωB97M-V_eV": 3.07}, {"dissociative attachment": "e⁻ + Zr(CH2SiMe3)Cl3 → ZrCl3 + CH2SiMe3⁻", "eV": {"ωB97M-V": 2.3, "PBE0-D3(BJ)": 2.41, "r²SCAN-D4": 2.33, "B2GP-PLYP-D3(BJ)": 2.47}, "agreement": "They agree on its sign, and span 0.17 eV (7% of ωB97M-V's).", "of_which_eV": {"zero-point": -0.15, "spin–orbit": 0.0}, "dissociation_energy_of_Zr(CH2SiMe3)Cl3⁻_into_these_in_ωB97M-V_eV": 3.62}, {"ion pair": "e⁻ + Zr(CH2SiMe3)Cl3 → ZrCl3⁻ + CH2SiMe3⁺ (rearranged) + e⁻", "eV": {"ωB97M-V": 8.09, "PBE0-D3(BJ)": 8.23, "r²SCAN-D4": 8.29, "B2GP-PLYP-D3(BJ)": 8.42}, "agreement": "They agree on its sign, and span 0.33 eV (4% of ωB97M-V's).", "of_which_eV": {"zero-point": 0.02, "spin–orbit": 0.0}}]}, {"parts": [{"species": "Zr(CH2SiMe3)Cl2", "name": "dichloro(trimethylsilylmethyl)zirconium", "spins": {"Zr(CH2SiMe3)Cl2": "doublet", "Zr(CH2SiMe3)Cl2⁺": "singlet", "Zr(CH2SiMe3)Cl2⁻": "singlet"}, "in_ωB97M-V_eV": {"adiabatic ionisation energy, to Zr(CH2SiMe3)Cl2⁺ (rearranged)": 5.95, "adiabatic electron affinity": 1.2}, "notes": ["Zr(CH2SiMe3)Cl2⁺ has 1 new Zr–Si contact at a bonding distance (2.83 Å), 1 new Zr–C contact at a bonding distance (2.31 Å) and 1 new Zr–H contact at a bonding distance (2.36 Å)."]}, {"species": "Cl", "name": "chlorine atom", "spins": {"Cl": "doublet", "Cl⁺": "triplet", "Cl⁻": "singlet"}, "in_ωB97M-V_eV": {"adiabatic ionisation energy": 12.99, "adiabatic electron affinity": 3.59}}], "thresholds": [{"bond dissociation energy at 0 K": "Zr(CH2SiMe3)Cl3 → Zr(CH2SiMe3)Cl2 + Cl", "eV": {"ωB97M-V": 5.11, "PBE0-D3(BJ)": 5.08, "r²SCAN-D4": 5.15, "B2GP-PLYP-D3(BJ)": 5.18}, "agreement": "They agree on its sign, and span 0.10 eV (2% of ωB97M-V's).", "of_which_eV": {"zero-point": -0.06, "spin–orbit": -0.04}}, {"dissociative ionisation": "e⁻ + Zr(CH2SiMe3)Cl3 → Zr(CH2SiMe3)Cl2⁺ (rearranged) + Cl + 2 e⁻", "eV": {"ωB97M-V": 11.06, "PBE0-D3(BJ)": 10.95, "r²SCAN-D4": 11.02, "B2GP-PLYP-D3(BJ)": 11.02}, "agreement": "They agree on its sign, and span 0.11 eV (1% of ωB97M-V's).", "of_which_eV": {"zero-point": -0.03, "spin–orbit": -0.04}, "dissociation_energy_of_Zr(CH2SiMe3)Cl3⁺_into_these_in_ωB97M-V_eV": 2.14}, {"dissociative ionisation": "e⁻ + Zr(CH2SiMe3)Cl3 → Zr(CH2SiMe3)Cl2 + Cl⁺ + 2 e⁻", "eV": {"ωB97M-V": 18.1, "PBE0-D3(BJ)": 18.06, "r²SCAN-D4": 18.18, "B2GP-PLYP-D3(BJ)": 18.07}, "agreement": "They agree on its sign, and span 0.12 eV (1% of ωB97M-V's).", "of_which_eV": {"zero-point": -0.06, "spin–orbit": -0.01}, "dissociation_energy_of_Zr(CH2SiMe3)Cl3⁺_into_these_in_ωB97M-V_eV": 9.18}, {"dissociative attachment": "e⁻ + Zr(CH2SiMe3)Cl3 → Zr(CH2SiMe3)Cl2⁻ + Cl", "eV": {"ωB97M-V": 3.91, "PBE0-D3(BJ)": 4.02, "r²SCAN-D4": 4.05, "B2GP-PLYP-D3(BJ)": 4.04}, "agreement": "They agree on its sign, and span 0.14 eV (4% of ωB97M-V's).", "of_which_eV": {"zero-point": -0.09, "spin–orbit": -0.04}, "dissociation_energy_of_Zr(CH2SiMe3)Cl3⁻_into_these_in_ωB97M-V_eV": 5.24}, {"dissociative attachment": "e⁻ + Zr(CH2SiMe3)Cl3 → Zr(CH2SiMe3)Cl2 + Cl⁻", "eV": {"ωB97M-V": 1.53, "PBE0-D3(BJ)": 1.56, "r²SCAN-D4": 1.58, "B2GP-PLYP-D3(BJ)": 1.67}, "agreement": "They agree on its sign, and span 0.14 eV (9% of ωB97M-V's).", "of_which_eV": {"zero-point": -0.06, "spin–orbit": 0.0}, "dissociation_energy_of_Zr(CH2SiMe3)Cl3⁻_into_these_in_ωB97M-V_eV": 2.85}, {"ion pair": "e⁻ + Zr(CH2SiMe3)Cl3 → Zr(CH2SiMe3)Cl2⁺ (rearranged) + Cl⁻ + e⁻", "eV": {"ωB97M-V": 7.47, "PBE0-D3(BJ)": 7.43, "r²SCAN-D4": 7.45, "B2GP-PLYP-D3(BJ)": 7.51}, "agreement": "They agree on its sign, and span 0.08 eV (1% of ωB97M-V's).", "of_which_eV": {"zero-point": -0.03, "spin–orbit": 0.0}}]}], "notes": ["In ωB97M-V the lowest dissociative ionisation here is e⁻ + Zr(CH2SiMe3)Cl3 → ZrCl3 + CH2SiMe3⁺ (rearranged) + 2 e⁻, at 9.51 eV. It's the lowest in the other methods too.", "Of the thresholds given, the lowest whose ion keeps its own bonds is e⁻ + Zr(CH2SiMe3)Cl3 → ZrCl3⁺ + CH2SiMe3 + 2 e⁻, at 11.05 eV.", "In ωB97M-V the lowest dissociative attachment here is e⁻ + Zr(CH2SiMe3)Cl3 → Zr(CH2SiMe3)Cl2 + Cl⁻, at 1.53 eV. It's the lowest in the other methods too."]}, "structures": [{"species": "Zr(CH2SiMe3)Cl3", "spin": "singlet", "in_ωB97X-D3(BJ)": {"parts": [{"part": "Zr", "count": 1, "Hirshfeld_charge_e": 0.64}, {"part": "CH2SiMe3", "count": 1, "distances_Å": {"Zr–C": 2.141}, "Hirshfeld_charge_e": -0.09}, {"part": "Cl", "count": 3, "distances_Å": {"Zr–Cl": 2.333}, "Hirshfeld_charge_e": -0.18}], "angles_degrees": {"C–Zr–Cl": [105, 106, 108], "Cl–Zr–Cl": [111, 115]}, "zero_point_energy_eV": 3.844, "atoms_Å": "Zr 0.000 0.000 0.000; C -2.899 -3.746 1.467; Si -2.531 -2.205 0.469; C -4.063 -1.140 0.348; C -1.966 -2.717 -1.245; C -1.172 -1.219 1.314; H -2.008 -4.389 1.544; H -3.220 -3.488 2.489; H -3.702 -4.336 0.997; H -3.870 -0.217 -0.220; H -4.425 -0.856 1.349; H -4.874 -1.685 -0.161; H -1.776 -1.856 -1.906; H -1.048 -3.325 -1.205; H -2.749 -3.324 -1.728; H -1.592 -0.601 2.128; H -0.432 -1.913 1.763; Cl 1.506 -1.432 -1.060; Cl -1.472 1.110 -1.432; Cl 1.105 1.515 1.380"}}, {"species": "Zr(CH2SiMe3)Cl3⁺", "spin": "doublet", "⟨S²⟩_in_ωB97M-V": 0.75, "starts_relaxed": {"by the learned potential": 24, "by DFT": 3}, "in_ωB97X-D3(BJ)": {"parts": [{"part": "Zr", "count": 1, "Hirshfeld_charge_e": 0.61, "Hirshfeld_spin": 0.11}, {"part": "CH2SiMe3", "count": 1, "distances_Å": {"Zr–C": 2.609}, "Hirshfeld_charge_e": 0.67, "Hirshfeld_spin": 0.84}, {"part": "Cl", "count": 2, "distances_Å": {"Zr–Cl": 2.287}, "Hirshfeld_charge_e": -0.09, "Hirshfeld_spin": 0.01}, {"part": "Cl", "count": 1, "distances_Å": {"Zr–Cl": 2.297}, "Hirshfeld_charge_e": -0.1, "Hirshfeld_spin": 0.03}], "angles_degrees": {"C–Zr–Cl": [88, 89, 153], "Cl–Zr–Cl": [107, 108]}, "zero_point_energy_eV": 3.834, "atoms_Å": "Zr 0.000 0.000 0.000; C -2.229 -3.636 1.806; Si -1.388 -2.181 1.043; C -2.560 -0.712 0.861; C -0.679 -2.607 -0.657; C 0.055 -1.575 2.079; H -1.528 -4.478 1.907; H -2.616 -3.379 2.803; H -3.071 -3.950 1.170; H -2.342 0.263 0.385; H -2.914 -0.458 1.873; H -3.413 -1.092 0.274; H -0.232 -1.916 -1.396; H 0.068 -3.404 -0.513; H -1.537 -3.027 -1.209; H -0.105 -0.963 2.975; H 1.034 -2.070 2.052; Cl 2.192 -0.515 -0.402; Cl -0.907 0.732 -1.980; Cl -0.039 1.761 1.460"}}, {"species": "Zr(CH2SiMe3)Cl3⁻", "spin": "doublet", "⟨S²⟩_in_ωB97M-V": 0.75, "starts_relaxed": {"by the learned potential": 24, "by DFT": 3}, "in_ωB97X-D3(BJ)": {"parts": [{"part": "Zr", "count": 1, "Hirshfeld_charge_e": 0.4, "Hirshfeld_spin": 0.81}, {"part": "CH2SiMe3", "count": 1, "distances_Å": {"Zr–C": 2.255}, "Hirshfeld_charge_e": -0.4, "Hirshfeld_spin": 0.07}, {"part": "Cl", "count": 3, "distances_Å": {"Zr–Cl": 2.44}, "Hirshfeld_charge_e": -0.33, "Hirshfeld_spin": 0.04}], "angles_degrees": {"C–Zr–Cl": [97, 99, 124], "Cl–Zr–Cl": [103, 104, 132]}, "zero_point_energy_eV": 3.804, "atoms_Å": "Zr 0.000 0.000 0.000; C -2.960 -3.886 1.457; Si -2.355 -2.337 0.549; C -3.812 -1.147 0.446; C -1.924 -2.879 -1.202; C -0.939 -1.512 1.385; H -2.154 -4.636 1.520; H -3.265 -3.638 2.488; H -3.820 -4.351 0.947; H -3.540 -0.257 -0.145; H -4.120 -0.810 1.450; H -4.682 -1.624 -0.037; H -1.707 -2.014 -1.850; H -1.032 -3.526 -1.211; H -2.764 -3.434 -1.652; H -1.301 -0.974 2.281; H -0.153 -2.224 1.704; Cl 1.541 -1.534 -1.107; Cl -1.165 1.072 -1.860; Cl 0.376 1.808 1.582"}}], "notes_on_the_results": {"doubts": ["The methods disagree on the spin of ZrCl3⁻: the triplet is lower in PBE0-D3(BJ), by up to 0.02 eV. The relaxed ZrCl3⁻ is taken as the singlet in every method.", "In the reference determinant of B2GP-PLYP-D3(BJ), ZrCl3⁻ is a mixture of spins (⟨S²⟩ is 0.62, against 0.00 for a pure singlet), which makes B2GP-PLYP-D3(BJ) less sure.", "The triplet of Zr(CH2SiMe3)Cl2⁻ lies too close to its singlet to be sure of its spin."]}, "run_times": ["ωB97X-D3(BJ) relaxations of a neutral species, with its vibrations, and its single points in four functionals and with spin–orbit coupling, and its ions at that structure, its Hartree–Fock orbitals and its dipole in small fields, in PySCF (20 atoms): 1,181 s on 16 vCPUs (Intel Xeon).", "search over the ions' shapes, conformers and spins, with the learned potential OrbMol-v2, 4 runs (4 to 20 atoms): 20 to 232 s each on 4 vCPUs (AMD EPYC, Intel Xeon).", "ωB97X-D3(BJ) relaxations of a cation, with its vibrations, and its single points in four functionals and with spin–orbit coupling, in PySCF (20 atoms): 1,753 s on 16 vCPUs (AMD EPYC).", "ωB97X-D3(BJ) relaxations of an anion, with its vibrations, and its single points in four functionals and with spin–orbit coupling, in PySCF (20 atoms): 1,274 s on 16 vCPUs (AMD EPYC).", "ωB97X-D3(BJ) relaxations of a neutral species, with its vibrations, and its single points in four functionals and with spin–orbit coupling, and its ions at that structure, its Hartree–Fock orbitals and its dipole in small fields, in PySCF, 3 runs (1 to 16 atoms): 20 to 554 s each on 4 vCPUs (AMD EPYC).", "ωB97X-D3(BJ) relaxations of a cation, with its vibrations, and its single points in four functionals and with spin–orbit coupling, in PySCF, 3 runs (1 to 16 atoms): 14 to 378 s each on 4 vCPUs (AMD EPYC).", "ωB97X-D3(BJ) relaxations of an anion, with its vibrations, and its single points in four functionals and with spin–orbit coupling, in PySCF, 3 runs (1 to 16 atoms): 13 to 1,141 s each on 4 vCPUs (AMD EPYC).", "search over shapes, conformers and spins, with the learned potential OrbMol-v2 (19 atoms): 44 s on 4 vCPUs (AMD EPYC).", "ωB97X-D3(BJ) relaxations of a neutral species, with its vibrations, and its single points in four functionals and with spin–orbit coupling, and its ions at that structure, its Hartree–Fock orbitals and its dipole in small fields, in PySCF (19 atoms): 2,565 s on 8 vCPUs (Intel Xeon).", "ωB97X-D3(BJ) relaxations of a cation, with its vibrations, and its single points in four functionals and with spin–orbit coupling, in PySCF (19 atoms): 1,064 s on 8 vCPUs (AMD EPYC).", "ωB97X-D3(BJ) relaxations of an anion, with its vibrations, and its single points in four functionals and with spin–orbit coupling, in PySCF (19 atoms): 4,064 s on 8 vCPUs (AMD EPYC)."]}